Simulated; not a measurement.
{"material": "amorphous Y₀.₉Ge₀.₁O₁.₅₅ on GaN", "family": "amorphous insulators on GaN and silicon carbide", "design": {"channel": "GaN", "host": "Y", "guest": "Ge", "share": 0.1, "nitrogen": 0}, "what": "one cell of amorphous Y₀.₉Ge₀.₁O₁.₅₅", "formula": "Y36Ge4O62", "method": "Quenched from the melt with the learned potential PET-MAD, which also gave the vibrations, and relaxed with its cell in r²SCAN (our DFT code). The gap with vibrations is from one snapshot, so its difference from the gap at rest is noisy. A gap is at Γ. It passes over one filled level for every 20 anions, and up to as many empty ones that are spread over fewer than ten atoms. The optical permittivity is from r²SCAN in VASP.", "check_against_measurements": {"summary": "Barriers for holes were compared with 18 photoemission values from three groups, mostly of simple oxides on GaN. A change of insulator within one group's values was 0.63 eV off, against 1.03 eV for predicting no change, but among the metal oxides alone it was hardly better than predicting no change. Barriers for electrons failed the same check (1.6 eV off, no better than no change), and oxynitrides, the interface's own dipole and the other properties are unchecked.", "properties": {"barrier for holes": {"bar": "missed, with an error in a change of 0.63 eV, where 0.5 was allowed and predicting no change gives 1.03", "least_change_taken_as_resolved": "0.65 eV"}}, "failed": {"barrier for electrons": "an error in a change of 1.63 eV, against a bar of 0.50 and 1.60 for predicting no change"}}, "known_limit": "Against 12 measured cases on GaN and SiC, ten of this method's conduction edges were within about 0.8 eV, as often high as low. MgO's was about 3 eV too low, and that of an oxide of Al and Ti 1.5 eV too high. So a change in the barrier for electrons between insulators was no better than predicting none.", "caveats": ["By our own rule, a cell is partly crystallised if its cations' strongest Bragg peak is over half a perfect crystal's. Glassy ones have 0.15 to 0.4 of it, and some lie between.", "The hybrid's gaps of these glasses can miss those of real films by about 2 eV either way. Silica's is 9.9 eV against a measured 8.9 (Afanas'ev and Stesmans, 2000), and MgO's barriers on GaN are 2.3 eV for holes and 0.1 for electrons, against a measured 1.2 and 2.8 (Supardan and colleagues, 2019)."], "quench_ps": 13.8, "partly_crystallised": false, "density_g_cm3": 4.997, "optical_permittivity_zz": 3.734, "gap_ev": {"r2scan": 4.067, "hse06": 5.077, "dielectric_dependent_pbe0": 5.976, "dielectric_dependent_pbe0_with_vibrations": 5.509}, "cations": {"Ge": {"anions_around": 4.25, "median_bond_angstrom": 1.766}, "Y": {"anions_around": 6.444, "median_bond_angstrom": 2.309}}, "largest_force_left_ev_angstrom": 0.048, "structure_from_learned_potential": {"lattice_angstrom": [[11.444, 0.0, 0.0], [0.0, 11.444, 0.0], [0.0, 0.0, 11.444]], "sites_fractional": [["O", 0.6957, 0.5857, 0.1729], ["Y", 0.8179, 0.5207, 0.0148], ["Y", 0.4033, 0.3689, 0.4492], ["Y", 1.0, 0.9934, 0.2977], ["O", 0.1378, 0.2686, 0.8394], ["O", 0.4358, 0.8236, 0.1488], ["O", 0.3929, 0.2368, 0.9028], ["Y", 0.4291, 0.1771, 0.2194], ["Y", 0.5375, 0.879, 0.3269], ["Y", 0.3182, 0.6207, 0.3699], ["O", 0.8027, 0.8902, 0.6282], ["O", 0.2259, 0.6621, 0.191], ["Y", 0.2879, 0.666, 0.9908], ["Y", 0.3834, 0.3972, 0.9908], ["O", 0.2356, 0.5093, 0.9055], ["O", 0.4587, 0.5038, 0.3227], ["O", 0.1677, 0.8199, 0.0008], ["O", 0.2039, 0.4551, 0.3589], ["Y", 0.0544, 0.4397, 0.8937], ["O", 0.5772, 0.0721, 0.8816], ["Y", 0.071, 0.7854, 0.5066], ["Ge", 0.1494, 0.2545, 0.6874], ["O", 0.6911, 0.7817, 0.4369], ["O", 0.0971, 0.1374, 0.3771], ["O", 0.0225, 0.8024, 0.6956], ["Y", 0.669, 0.9434, 0.7708], ["O", 0.2684, 0.177, 0.6299], ["Y", 0.8093, 0.6847, 0.3001], ["O", 0.7543, 0.2105, 0.5545], ["Y", 0.574, 0.6555, 0.5221], ["O", 0.0129, 0.428, 0.0783], ["O", 0.9046, 0.8377, 0.3804], ["Y", 0.6349, 0.2246, 0.9915], ["O", 0.7206, 0.5304, 0.4146], ["O", 0.4351, 0.0323, 0.377], ["O", 0.1842, 0.6359, 0.5383], ["O", 0.561, 0.8299, 0.9181], ["Y", 0.9684, 0.9978, 0.6787], ["O", 0.6642, 0.4853, 0.6396], ["O", 0.3089, 0.2287, 0.3649], ["O", 0.5537, 0.029, 0.6427], ["Y", 0.8526, 0.7152, 0.7567], ["Y", 0.5968, 0.1376, 0.4914], ["O", 0.3318, 0.0042, 0.8567], ["Y", 0.9312, 0.0455, 0.9564], ["O", 0.4435, 0.7515, 0.4221], ["Ge", 0.7926, 0.499, 0.5465], ["O", 0.3122, 0.0401, 0.1152], ["O", 0.987, 0.3609, 0.3207], ["Ge", 0.7937, 0.9058, 0.4731], ["O", 0.1602, 0.4067, 0.6483], ["O", 0.4943, 0.2883, 0.612], ["Y", 0.9756, 0.7789, 0.0101], ["O", 0.9632, 0.6207, 0.8927], ["O", 0.3271, 0.7159, 0.801], ["O", 0.863, 0.1385, 0.2803], ["O", 0.6872, 0.8318, 0.2003], ["O", 0.0142, 0.1985, 0.6367], ["O", 0.8788, 0.6144, 0.594], ["Y", 0.7463, 0.0145, 0.1863], ["O", 0.6271, 0.7399, 0.6852], ["O", 0.7052, 0.6341, 0.9156], ["O", 0.8571, 0.8672, 0.8827], ["O", 0.9197, 0.0184, 0.4879], ["O", 0.516, 0.3236, 0.1105], ["Y", 0.825, 0.2667, 0.7272], ["Y", 0.2518, 0.8681, 0.1772], ["Y", 0.5968, 0.7159, 0.0783], ["Y", 0.0669, 0.5498, 0.2169], ["O", 0.549, 0.275, 0.3576], ["O", 0.9941, 0.6209, 0.3756], ["Y", 0.4647, 0.9716, 0.9996], ["Y", 0.9065, 0.271, 0.1454], ["O", 0.571, 0.0748, 0.1319], ["Y", 0.2532, 0.0553, 0.4606], ["O", 0.877, 0.3821, 0.869], ["Y", 0.5377, 0.6613, 0.8257], ["O", 0.0533, 0.1557, 0.0855], ["O", 0.8965, 0.3886, 0.5613], ["Y", 0.4345, 0.1322, 0.7515], ["Y", 0.2043, 0.8806, 0.7818], ["O", 0.4107, 0.5389, 0.5547], ["Y", 0.2856, 0.5573, 0.6946], ["O", 0.7944, 0.1387, 0.0452], ["O", 0.6417, 0.304, 0.8061], ["O", 0.694, 0.9995, 0.3912], ["O", 0.9264, 0.933, 0.124], ["O", 0.9238, 0.653, 0.1399], ["O", 0.1763, 0.936, 0.5946], ["Y", 0.6155, 0.425, 0.2433], ["O", 0.7474, 0.3637, 0.1047], ["O", 0.4591, 0.5919, 0.0085], ["O", 0.2743, 0.2889, 0.1102], ["Y", 0.2182, 0.1438, 0.9733], ["Y", 0.0605, 0.4854, 0.4895], ["Ge", 0.5604, 0.3876, 0.7089], ["O", 0.1647, 0.8959, 0.3454], ["O", 0.461, 0.4759, 0.7846], ["Y", 0.1605, 0.2804, 0.2635], ["O", 0.0839, 0.0183, 0.8442], ["O", 0.834, 0.0892, 0.7886], ["Y", 0.9161, 0.2143, 0.451]]}, "structure_after_r2scan": {"lattice_angstrom": [[11.487, -0.145, -0.168], [-0.145, 11.661, -0.014], [-0.168, -0.014, 11.126]], "sites_fractional": [["O", 0.6977, 0.5887, 0.17], ["Y", 0.8153, 0.5234, 0.0111], ["Y", 0.4047, 0.3715, 0.4491], ["Y", 0.9995, 0.9973, 0.3001], ["O", 0.1399, 0.2746, 0.8469], ["O", 0.4318, 0.8212, 0.1391], ["O", 0.3974, 0.2339, 0.9046], ["Y", 0.4257, 0.1802, 0.2177], ["Y", 0.5363, 0.8803, 0.3249], ["Y", 0.318, 0.6199, 0.3782], ["O", 0.7988, 0.889, 0.6292], ["O", 0.2269, 0.6669, 0.1957], ["Y", 0.2949, 0.6685, 0.9969], ["Y", 0.3809, 0.3969, 0.9863], ["O", 0.2342, 0.5139, 0.9064], ["O", 0.4712, 0.5147, 0.3358], ["O", 0.1691, 0.8168, 0.9983], ["O", 0.2055, 0.4566, 0.3562], ["Y", 0.0514, 0.4438, 0.8914], ["O", 0.5782, 0.0725, 0.8832], ["Y", 0.0726, 0.7828, 0.5071], ["Ge", 0.1484, 0.2556, 0.6912], ["O", 0.6921, 0.7789, 0.4293], ["O", 0.0973, 0.1403, 0.383], ["O", 0.0192, 0.8039, 0.6954], ["Y", 0.6725, 0.9509, 0.774], ["O", 0.2635, 0.1772, 0.6366], ["Y", 0.816, 0.6835, 0.301], ["O", 0.7533, 0.209, 0.552], ["Y", 0.5771, 0.6438, 0.505], ["O", 0.0204, 0.4269, 0.0809], ["O", 0.9073, 0.8378, 0.3845], ["Y", 0.6298, 0.227, 0.9957], ["O", 0.7282, 0.5271, 0.4103], ["O", 0.4332, 0.0322, 0.3732], ["O", 0.184, 0.6347, 0.5419], ["O", 0.5632, 0.8322, 0.9096], ["Y", 0.9692, 0.9946, 0.6804], ["O", 0.661, 0.4774, 0.6333], ["O", 0.309, 0.2294, 0.3659], ["O", 0.5527, 0.0309, 0.6403], ["Y", 0.8381, 0.7175, 0.7494], ["Y", 0.5941, 0.1372, 0.4862], ["O", 0.3324, 0.0038, 0.8552], ["Y", 0.9333, 0.0456, 0.962], ["O", 0.4444, 0.7526, 0.4201], ["Ge", 0.7933, 0.4927, 0.5498], ["O", 0.3138, 0.0379, 0.114], ["O", 0.9882, 0.3594, 0.3267], ["Ge", 0.7926, 0.9044, 0.4707], ["O", 0.1596, 0.4041, 0.6468], ["O", 0.4907, 0.2866, 0.6122], ["Y", 0.9758, 0.7789, 0.0041], ["O", 0.9561, 0.6182, 0.8903], ["O", 0.3281, 0.7168, 0.8022], ["O", 0.8641, 0.1395, 0.277], ["O", 0.6833, 0.8389, 0.1941], ["O", 0.0117, 0.1963, 0.6433], ["O", 0.8812, 0.6084, 0.5958], ["Y", 0.7437, 0.0172, 0.1832], ["O", 0.6375, 0.721, 0.6758], ["O", 0.702, 0.6361, 0.9118], ["O", 0.8556, 0.8677, 0.88], ["O", 0.9149, 0.0206, 0.4876], ["O", 0.5145, 0.3294, 0.1099], ["Y", 0.8233, 0.2597, 0.7307], ["Y", 0.2519, 0.8705, 0.1789], ["Y", 0.5995, 0.7164, 0.0735], ["Y", 0.0704, 0.5539, 0.2152], ["O", 0.5465, 0.2805, 0.3577], ["O", 0.9968, 0.6228, 0.3756], ["Y", 0.4656, 0.9688, 0.9991], ["Y", 0.9052, 0.2739, 0.1411], ["O", 0.5697, 0.0805, 0.1352], ["Y", 0.2531, 0.0569, 0.4624], ["O", 0.8764, 0.3764, 0.8763], ["Y", 0.5339, 0.6642, 0.816], ["O", 0.055, 0.1573, 0.0923], ["O", 0.8959, 0.386, 0.5674], ["Y", 0.4356, 0.131, 0.7505], ["Y", 0.2036, 0.8779, 0.7861], ["O", 0.409, 0.5411, 0.5599], ["Y", 0.2831, 0.5569, 0.698], ["O", 0.7935, 0.1408, 0.0396], ["O", 0.6434, 0.3014, 0.8074], ["O", 0.6918, 0.9979, 0.3905], ["O", 0.9271, 0.9313, 0.1232], ["O", 0.9255, 0.6532, 0.1368], ["O", 0.1749, 0.9368, 0.597], ["Y", 0.6174, 0.4295, 0.2445], ["O", 0.7477, 0.3661, 0.1085], ["O", 0.4601, 0.5906, 0.0093], ["O", 0.2767, 0.2854, 0.1103], ["Y", 0.2192, 0.1414, 0.9722], ["Y", 0.0567, 0.4825, 0.4885], ["Ge", 0.5602, 0.3857, 0.7117], ["O", 0.1624, 0.9024, 0.345], ["O", 0.4641, 0.471, 0.7895], ["Y", 0.1583, 0.2804, 0.2614], ["O", 0.0862, 0.0176, 0.8516], ["O", 0.834, 0.0839, 0.7876], ["Y", 0.9167, 0.2133, 0.4532]]}, "run_times": ["r²SCAN and HSE06 on the channel's crystal in our DFT code (4 atoms): 11 s on 16 vCPUs (Intel Xeon).", "melt, quench and vibrations of the glass with PET-MAD, 6 runs (102 atoms): 1,871 to 2,414 s each on 4 vCPUs (AMD EPYC).", "r²SCAN relaxation of the glass in our DFT code, 6 runs (102 atoms): 98 to 624 s each on 16 vCPUs (AMD EPYC, Intel Xeon).", "levels of the glass in our DFT code, once with HSE06 and twice with dielectric-dependent PBE0, 6 runs (102 atoms): 243 to 531 s each on 16 vCPUs (AMD EPYC, Intel Xeon).", "melt and quench of the insulator on the channel with PET-MAD, 10 runs (279 atoms): 704 to 1,268 s each on 16 vCPUs (AMD EPYC, Intel Xeon).", "r²SCAN relaxation of the stack in our DFT code, 10 runs (369 atoms): 360 to 1,029 s each on 16 vCPUs (Intel Xeon)."]}